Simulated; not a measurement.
{"formula": "Sr2GaTeSe5", "space_group": "Cmc2_1", "property": "relaxed structure and formation energy", "method": {"name": "r²SCAN+rVV10", "program": "dft"}, "notes": ["The values with spin–orbit coupling rest on a further run, with no atom moved. All the others leave it out.", "The hull is built from a list of measured and predicted phases of these elements, in the same method. Most of those were relaxed by a learned potential and then loosely by DFT, which in a few left the potential's cell as it was.", "The states at the Fermi level are averaged over about 0.1 eV.", "A label such as Sr1 counts that element's sites, in the structure's order.", "Our list of phases has no other structure of this formula, so none was compared."], "structure": {"cell": {"a": 4.361, "b": 17.752, "c": 12.653}, "sites": [["Sr", "4a", 0, 0.107, 0], ["Sr", "4a", 0, 0.1302, 0.3586], ["Ga", "4a", 0, 0.4395, 0.2701], ["Te", "4a", 0, 0.2104, 0.6477], ["Se", "4a", 0, 0.0359, 0.6697], ["Se", "4a", 0, 0.2867, 0.0301], ["Se", "4a", 0, 0.3147, 0.3435], ["Se", "4a", 0, 0.3557, 0.6785], ["Se", "4a", 0, 0.4856, 0.926]], "relaxed_in": "r²SCAN+rVV10", "before_relaxation": {"source": "a calculated one from the Alexandria database", "space_group": "Cmc2_1", "cell": {"a": 4.387, "b": 18.138, "c": 12.741}, "sites": [["Sr", "4a", 0, 0.1069, 0], ["Sr", "4a", 0, 0.1291, 0.363], ["Ga", "4a", 0, 0.4374, 0.2624], ["Te", "4a", 0, 0.2123, 0.6516], ["Se", "4a", 0, 0.043, 0.6594], ["Se", "4a", 0, 0.2832, 0.0291], ["Se", "4a", 0, 0.3135, 0.3407], ["Se", "4a", 0, 0.3572, 0.6815], ["Se", "4a", 0, 0.4885, 0.9202]]}}, "values": {"formation_energy_eV_per_atom": -1.199, "energy_above_hull_meV_per_atom": 92, "cohesive_energy_eV_per_atom": 3.75, "band_gap_eV": 0.0, "states_at_fermi_level_per_eV_per_atom": 0.07, "unenhanced_sommerfeld_coefficient_mJ_per_K2_per_mol_of_atoms": 0.18, "density_g_per_cm3": 5.2, "volume_Å3_per_atom": 27.21, "magnetic_order": "none", "formation_energy_with_spin_orbit_eV_per_atom": -1.197, "band_gap_with_spin_orbit_eV": 0.0, "states_at_fermi_level_with_spin_orbit_per_eV_per_atom": 0.07, "dimensions_of_bonding": 3, "is_polar": true, "nearest_neighbours_Å": {"Ga–Se": 2.38, "Te–Se": 2.61, "Sr–Se": 3.12}, "neighbours": {"Sr1": "8 Se (5 at 3.21, 2 at 3.26 and 1 at 3.32 Å)", "Sr2": "8 Se at 3.12 to 3.80 Å [1 more Se at 4.28 Å]", "Ga": "4 Se (1 at 2.38, 1 at 2.40 and 2 at 2.56 Å) [GaSe₄ tetrahedron, angles 101 to 117°]", "Te": "4 Se (1 at 2.61, 2 at 2.64 and 1 at 3.11 Å)", "Se1": "2 Ga at 2.56 Å (117° apart), 1 Te at 3.11 Å and 2 Sr at 3.32 and 3.80 Å", "Se2": "2 Te at 2.64 Å (111° apart) and 3 Sr (1 at 3.21 and 2 at 3.41 Å)", "Se3": "1 Ga at 2.40 Å and 3 Sr (2 at 3.26 and 1 at 3.28 Å)", "Se4": "1 Te at 2.61 Å and 4 Sr (2 at 3.16 and 2 at 3.21 Å)", "Se5": "1 Ga at 2.38 Å and 4 Sr (2 at 3.12 and 2 at 3.21 Å)"}, "shortest_distances_of_other_pairs_Å": {"Sr–Ga": 3.73, "Sr–Te": 3.93}, "lowest_mixture_of_other_formulas": [{"formula": "SrTeSe3", "space_group": "P2_12_12_1", "share_of_atoms": 0.417, "formation_energy_eV_per_atom": -0.992, "structure_is_by_analogy": true}, {"formula": "SrGa2Se4", "space_group": "Fddd", "share_of_atoms": 0.389, "formation_energy_eV_per_atom": -1.235, "structure_is_from": "OQMD"}, {"formula": "SrSe", "space_group": "Fm-3m", "share_of_atoms": 0.167, "formation_energy_eV_per_atom": -2.388, "structure_is_from": "the Materials Project"}, {"formula": "Te", "share_of_atoms": 0.028}], "energy_above_that_mixture_meV_per_atom": 92}, "notes_on_the_results": {"notes": ["DFT reaches this structure both by itself and after a learned potential has taken the relaxation's first steps. No distortion of lower symmetry was looked for, except any that an order of spins or orbitals brings, so the crystal may be unstable against one.", "Through its 8 Se, Sr1 shares faces with 3 Sr, edges with 3 Sr, 2 Ga and 2 Te, and corners with 4 Sr, 2 Ga and 1 Te. Through its 8 Se, Sr2 shares faces with 3 Sr, edges with 3 Sr, 2 Ga and 1 Te, and corners with 4 Sr, 1 Ga and 5 Te. Through its 4 Se, Ga shares edges with 4 Sr, and corners with 3 Sr, 2 Ga (Ga–Se–Ga 117°) and 2 Te. Through its 4 Se, Te shares edges with 3 Sr, and corners with 6 Sr, 2 Ga and 2 Te (Te–Se–Te 111°).", "The formation energy is relative to fcc Sr (ferromagnetic in r²SCAN+rVV10, unlike the real metal; the moments lower that metal by about 8 meV per Sr atom), α-Ga, trigonal Te and trigonal Se.", "No moments survive from a start with parallel spins."], "on_the_method": {"known_error": "On compounds with a large volume per atom in our tests, it missed measured formation enthalpies by 0.06 eV per atom and volumes by 1.7% on average. Its competing phases and elements may have used any of our builds. Put on one zero, their energies agreed within 0.13 meV per atom in nine of ten, but about one magnetic run in fifty ended in another state."}}, "run_times": {"relaxation_and_ground_state": ["The learned potential PET-MAD, first guess at the structure, which DFT may not use (18 atoms): 11 s on 4 vCPUs (Intel Xeon).", "r²SCAN+rVV10 single point, 2 runs (18 atoms, spin-polarised): 31 s (24 k-points) and 55 s (20 k-points) on 4 vCPUs.", "r²SCAN+rVV10 single point, 3 runs (18 atoms): from 13 s (80 k-points, light settings) to 37 s (180 k-points) on 16 vCPUs (Intel Xeon), summing to 79 s.", "r²SCAN+rVV10 relaxation, 2 runs (18 atoms): 18 s (48 k-points, 7 steps) and 38 s (96 k-points, 9 steps) on 16 vCPUs (AMD EPYC).", "r²SCAN+rVV10 single point with band energies (18 atoms, 120 k-points, bands at 99 k-points): 32 s on 16 vCPUs (AMD EPYC).", "r²SCAN+rVV10 single point with density of states (18 atoms, 60 k-points, 480-point k-mesh for the density of states): 31 s on 16 vCPUs (AMD EPYC).", "r²SCAN+rVV10+SOC single point with density of states (18 atoms, 60 k-points, 480-point k-mesh for the density of states): 1.7 min on 16 vCPUs (AMD EPYC).", "Together these used 86 vCPU-minutes."]}}